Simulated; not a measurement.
{"formula": "Sc2Ir5ZnB2", "space_group": "P4/mbm", "property": "orbital make-up of the electronic states", "method": {"name": "r²SCAN, with Löwdin's projections of the states", "program": "our DFT code", "known_error": "In our tests on 61 crystals, our DFT code and VASP agreed within 0.05 eV on a centre and 1 point on a share nine times in ten, but another choice of orbitals often changes a share by 10 to 60% of itself, and typically moves a centre by 0.1 eV, or by 0.3 for an early metal's d and 0.7 for a metal's p."}, "notes": ["Our DFT code projects the states on free atoms' orbitals, made orthogonal by Löwdin's method, and our own script averages over energy, so counts and shares are approximate.", "A shell's centre is the mean energy of the middle 80% of its filled states, over all its element's atoms, and its marks are the means around their 10% and 90% points. Its count includes its share of the bonds, so a formally empty shell has one too.", "In our tests against measurement (in arXiv:1505.05245 and arXiv:2007.11150), r²SCAN put the d states of Zn and Cd 1.6 to 3.2 eV too high.", "Energies are from the Fermi level, and states are counted down to −12 eV, or −17 for Sc 3d, Zn 3d and B 2p. A shell may have gaps between its marks, so its centre is a mean and needn't be a level. Weight in a distant band can pull a mark far out, and the centre too.", "Densities of states are of both spins, and are converged to about 5%, except beside narrow peaks and in dips. Those at the Fermi level are averaged over about 0.1 eV, so beside a steep edge they take in its tail.", "The rest of the states lies in shells that aren't named, such as most elements' outer s, or in no orbital, as between the atoms. Most metals' empty p shells aren't projected on, so their neighbours' counts and shares take in part of that weight.", "The d shell of Sc is wide enough to take in part of the neighbours' states, so its weight in the filled states and at the Fermi level can be too high.", "These states are calculated without spin–orbit coupling, which would split Ir 5d."], "structure": {"cell": {"a": 9.399, "c": 3.004}, "sites": [["Sc", "4g", 0.1772, 0.6772, 0], ["Ir", "2c", 0, 0.5, 0.5], ["Ir", "8j", 0.069, 0.2168, 0.5], ["Zn", "2a", 0, 0, 0], ["B", "4g", 0.3738, 0.8738, 0]], "relaxed_in": "r²SCAN", "starting_structure": "a calculated one from the Alexandria database"}, "values": {"filled_shells": {"Sc 3d": {"electrons_per_atom": 1.9, "centre_eV": -2.97, "lower_mark_eV": -6.4, "upper_mark_eV": -0.5}, "Ir 5d": {"electrons_per_atom": 8.0, "centre_eV": -3.42, "lower_mark_eV": -6.4, "upper_mark_eV": -1.3}, "Zn 3d": {"electrons_per_atom": 9.9, "centre_eV": -7.08, "lower_mark_eV": -7.4, "upper_mark_eV": -5.8}, "B 2p": {"electrons_per_atom": 2.6, "centre_eV": -5.26, "lower_mark_eV": -7.8, "upper_mark_eV": -1.7}}, "states_at_the_fermi_level_per_eV_per_atom": 0.3, "mean_states_per_eV_per_atom_in_ranges_from_the_fermi_level": {"−1.5 to 0 eV": 0.52, "−0.3 to 0 eV": 0.3, "0 to 0.3 eV": 0.26, "0 to 1.5 eV": 0.32}, "shares_at_the_fermi_level_percent": {"Ir 5d": 44, "Sc 3d": 27, "B 2p": 8, "Zn 3d": 1, "the rest": 20}, "states_at_the_fermi_level_per_eV_per_atom_of_its_element": {"Sc 3d": 0.41, "Ir 5d": 0.27, "Zn 3d": 0.025, "B 2p": 0.13}}, "ground_state": {"method": "r²SCAN", "program": "our DFT code", "energy_above_hull_meV_per_atom": 0, "magnetic_order": "none"}, "notes_on_the_results": {"notes": ["Within 1.5 eV of the Fermi level the density of states, per eV and atom and averaged over about 0.1 eV, is highest (1.01) at the lower end of that range. Within 1.5 eV of the Fermi level it is lowest (0.097) at +0.70 eV."]}, "run_times": {"this_property": ["Our DFT code, r²SCAN single point with density of states (20 atoms, 192 k-points, 1,078-point k-mesh for the density of states): 27 s on 16 vCPUs (AMD EPYC)."]}}